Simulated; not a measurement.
{"formula": "SnO", "space_group": "Pmn2_1", "property": "surface energy and band edges", "of": {"face": "(1 2 0)", "termination": "O, with Sn at 0.55 Å beneath it as cut"}, "method": {"name": "r²SCAN+rVV10 on a slab, with HSE06 for the band edges that are marked so", "program": "dft", "known_error": "In our tests on ten faces, ionisation energies were on average 0.4 eV off in HSE06 and 0.8 in r²SCAN, and up to 1.1 and 1.7 too low (MgO), and seven faces' affinities 0.3 and 0.4 eV off on average, and up to 0.9 and 1.2; the surface energy is untested."}, "notes": ["Layers, chains or molecules can stay where the learned potential left them, with forces under the limit, so the outer atoms' moves are unsure.", "The cut parts a slightly buckled plane of atoms, and a face that ends in the whole plane can have very different values.", "The cut breaks 5.7 Sn–O (2.13 Å) bonds per nm², for the two new faces together.", "The slab is bare and stoichiometric. A learned potential (PET-OMat) chose its cut and starting positions, from which r²SCAN+rVV10 relaxed it, with its middle held. A reconstruction may have been missed.", "The values leave out spin–orbit coupling.", "The remaining notes are on the crystal's structure and ground state.", "A real form can lie above another if it is made at high pressure or temperature. DFT can also misrank two forms, as r²SCAN puts rutile above anatase, and hcp Co above bcc.", "The gap in r²SCAN+rVV10 is typically 20 to 30% too narrow, by our tests."], "caution": "The crystal's structure or ground state is in some doubt; see the notes after the results.", "values": {"surface_energy_J_per_m2": 0.54, "ionisation_energy_eV": 5.07, "electron_affinity_eV": 3.4, "ionisation_energy_hse06_eV": 5.26, "electron_affinity_hse06_eV": 3.18, "gap_at_face_eV": 1.66, "tensile_surface_stress_averaged_over_directions_N_per_m": 0.2, "outer_atoms_move_out_from_slab_middle_A": {"O": -0.42}}, "measured": ["Measured on SnO (P4/nmm): electron affinity 3.8 eV (printed film about 4 nm thick, UPS).", "Measured on SnO (P4/nmm): ionisation energy 4.65 eV (film, p-type, measured in air, photoelectron spectroscopy in air)."], "structure": {"cell": {"a": 3.303, "b": 5.757, "c": 4.001}, "sites": [["Sn", "2a", 0, 0.2295, 0], ["O", "2a", 0, 0.8936, 0.2156]], "relaxed_in": "r²SCAN+rVV10", "starting_structure": "a calculated one from the Materials Project", "slab": {"atoms": 40, "thickness_A": 21.7, "surface_cell": {"a": 4.0, "b": 8.76, "gamma": 90.0}}}, "ground_state": {"method": "r²SCAN+rVV10", "program": "dft", "energy_above_hull_meV_per_atom": 130, "magnetic_order": "none"}, "notes_on_the_results": {"notes": ["The remaining notes are on the crystal's structure and ground state.", "Another structure of this formula, a measured one (COD 1100021) in space group P4/nmm, lies 91 meV per atom below the crystal."]}, "run_times": {"this_property": ["The learned potential PET-OMat, first guess at the structure, which DFT may not use (4 atoms): 11 s on 4 vCPUs (AMD EPYC).", "The learned potential PET-OMat, screening and relaxations of candidate slabs, 3 runs (at most 128 atoms): from 42 s (1 face) to 2.2 min (14 faces) on 16 vCPUs (Intel Xeon), summing to 3.9 min.", "r²SCAN+rVV10 relaxation in a fixed cell, 8 runs (cell with vacuum): from 11 s (20 atoms, 20 k-points, 2 steps) to 50 s (48 atoms, 8 k-points, 5 steps) on 16 vCPUs (AMD EPYC), summing to 5.0 min.", "r²SCAN+rVV10 single point, 9 runs: from 7 s (4 atoms, 175 k-points) to 43 s (32 atoms, 6 k-points, cell with vacuum) on 4 vCPUs (AMD EPYC), summing to 3.6 min.", "r²SCAN+rVV10 single point, 6 runs (cell with vacuum): from 17 s (28 atoms, 15 k-points) to 38 s (48 atoms, 10 k-points) on 16 vCPUs (AMD EPYC), summing to 2.5 min.", "r²SCAN+rVV10 single point with band energies, 4 runs (cell with vacuum): from 28 s (20 atoms, 35 k-points, bands at 44 k-points) to 59 s (48 atoms, 10 k-points, bands at 21 k-points) on 16 vCPUs (AMD EPYC), summing to 3.2 min.", "r²SCAN+rVV10 single point with band energies, 2 runs (4 atoms, bands at 1 k-point): 6 s (120 k-points) and 6 s (108 k-points) on 4 vCPUs (AMD EPYC).", "HSE06 single point with band energies (4 atoms, 120 k-points, bands at 5 k-points): 13 s on 16 vCPUs (AMD EPYC).", "HSE06 single point, 4 runs (cell with vacuum): from 44 s (16 atoms, 12 k-points) to 13 min (32 atoms, 6 k-points) on 16 vCPUs (AMD EPYC), summing to 25 min.", "Together these used 11 vCPU-hours.", "These runs were for 4 cuts of its faces together."]}}